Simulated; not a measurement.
{"formula": "Na2CdSi2O6", "space_group": "Pmn2_1", "property": "Bader charges", "method": {"name": "r²SCAN, with Bader's analysis of the density", "program": "our DFT code", "known_error": "In our tests on over 100 crystals, our DFT code's and VASP's mean charges of an element differed by 0.01 e in the median, and by about 0.3 e at most, in perchlorates, where our DFT code's match a calculation with all the electrons."}, "notes": ["Sites are numbered by element in the order of the structure's list, and are given only where an element's atoms differ by 0.05 e or more.", "A Bader charge is not an oxidation state: in a salt it's usually smaller, and in an alloy it also counts how the atoms share the space.", "Our own script averages the atoms' charges, and gives any maximum of the density on a bond between two like atoms of a non-metal or metalloid to those atoms.", "The remaining notes are on the crystal's structure and ground state.", "The gap in r²SCAN is typically 20 to 30% too narrow, by our tests."], "structure": {"cell": {"a": 10.415, "b": 7.453, "c": 10.492}, "sites": [["Na", "2a", 0, 0.0078, 0], ["Na", "2a", 0, 0.2244, 0.2345], ["Na", "4b", 0.2251, 0.7849, 0.9945], ["Na", "4b", 0.2414, 0.7283, 0.5176], ["Cd", "2a", 0, 0.2339, 0.764], ["Cd", "2a", 0, 0.4831, 0.5108], ["Cd", "2a", 0, 0.7498, 0.7601], ["Si", "2a", 0, -0.0003, 0.4746], ["Si", "2a", 0, 0.5002, 0.0406], ["Si", "4b", 0.2232, 0.5308, 0.2517], ["Si", "4b", 0.2231, 0.9683, 0.2643], ["O", "2a", 0, 0.1771, 0.564], ["O", "2a", 0, 0.3213, 0.9558], ["O", "2a", 0, 0.6931, 0.9757], ["O", "2a", 0, 0.8036, 0.5385], ["O", "4b", 0.1253, 0.0266, 0.3817], ["O", "4b", 0.1241, 0.4743, 0.1366], ["O", "4b", 0.1359, 0.5229, 0.6992], ["O", "4b", 0.1359, 0.9777, 0.8138], ["O", "4b", 0.1722, 0.0462, 0.1332], ["O", "4b", 0.1759, 0.4497, 0.3856], ["O", "4b", 0.2202, 0.7487, 0.2624]], "relaxed_in": "r²SCAN", "starting_structure": "a calculated one from the Materials Project"}, "values": {"mean_charges_e": {"Na": 0.89, "Cd": 1.38, "Si": 3.32, "O": -1.63}, "charges_of_unlike_sites_e": {"O1": -1.53, "O2": -1.57, "O3": -1.61, "O4": -1.58, "O5": -1.72, "O6": -1.72, "O7": -1.55, "O8": -1.57, "O9": -1.66, "O10": -1.59, "O11": -1.72}, "mean_basin_volumes_Å3": {"Na": 8.3, "Cd": 14.8, "Si": 2.8, "O": 16.4}}, "ground_state": {"method": "r²SCAN", "program": "our DFT code", "energy_above_hull_meV_per_atom": 9, "magnetic_order": "none"}, "run_times": {"this_property": ["Our DFT code, r²SCAN single point with Bader charges (66 atoms, 54 k-points): 49 s on 16 vCPUs (AMD EPYC)."]}}